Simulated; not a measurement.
{"formula": "C17H12Cl2N2O2Pb", "space_group": "P-1", "property": "Bader charges", "method": {"name": "r²SCAN+rVV10, with Bader's analysis of the density", "program": "our DFT code", "known_error": "In our tests on over 100 crystals, our DFT code's and VASP's mean charges of an element differed by 0.01 e in the median, and by about 0.3 e at most, in perchlorates, where our DFT code's match a calculation with all the electrons."}, "notes": ["Sites are numbered by element in the order of the structure's list, and are given only where an element's atoms differ by 0.05 e or more.", "A Bader charge is not an oxidation state: in a salt it's usually smaller, and in an alloy it also counts how the atoms share the space.", "Our own script averages the atoms' charges, and gives any maximum of the density on a bond between two like atoms of a non-metal or metalloid to those atoms.", "The values leave out spin–orbit coupling.", "The remaining notes are on the crystal's structure and ground state.", "The gap in r²SCAN+rVV10 is typically 20 to 30% too narrow, by our tests."], "values": {"mean_charges_e": {"N": -1.32, "H": 0.09, "Pb": 1.38, "C": 0.21, "O": -1.27, "Cl": -0.49}, "charges_of_unlike_sites_e": {"H1": 0.12, "H2": 0.1, "H3": 0.08, "H4": 0.09, "H5": 0.06, "H6": 0.12, "H7": 0.09, "H8": 0.1, "H9": 0.1, "H10": 0.06, "H11": 0.13, "H12": 0.08, "C1": 0.53, "C2": -0.03, "C3": -0.03, "C4": -0.03, "C5": 0.55, "C6": 0.54, "C7": -0.03, "C8": -0.03, "C9": -0.04, "C10": -0.03, "C11": -0.02, "C12": 0.52, "C13": 0.0, "C14": -0.02, "C15": 0.0, "C16": 0.04, "C17": 1.72, "Cl1": -0.73, "Cl2": -0.25}, "mean_basin_volumes_Å3": {"N": 13.5, "H": 6.3, "Pb": 25.2, "C": 10.5, "O": 16.3, "Cl": 31.8}}, "structure": {"cell": {"a": 8.143, "b": 9.481, "c": 10.772, "alpha": 96.2, "beta": 90.82, "gamma": 93.34}, "sites": [["N", "2i", 0.0831, 0.2263, 0.3364], ["N", "2i", 0.2801, 0.1698, 0.5304], ["H", "2i", 0.0235, 0.63, 0.7643], ["H", "2i", 0.0605, 0.8701, 0.272], ["H", "2i", 0.1051, 0.0702, 0.9058], ["H", "2i", 0.1496, 0.8135, 0.9263], ["H", "2i", 0.1373, 0.4594, 0.0411], ["H", "2i", 0.1663, 0.8306, 0.4247], ["H", "2i", 0.2346, 0.6647, 0.1917], ["H", "2i", 0.259, 0.4285, 0.8305], ["H", "2i", 0.3441, 0.7874, 0.602], ["H", "2i", 0.4532, 0.8362, 0.1295], ["H", "2i", 0.4262, 0.2396, 0.684], ["H", "2i", 0.4764, 0.992, 0.7363], ["Pb", "2i", 0.2501, 0.4168, 0.4774], ["C", "2i", 0.0069, 0.7422, 0.7603], ["C", "2i", 0.0423, 0.9803, 0.2613], ["C", "2i", 0.0515, 0.9863, 0.8385], ["C", "2i", 0.0769, 0.8448, 0.8501], ["C", "2i", 0.1086, 0.0896, 0.3482], ["C", "2i", 0.2083, 0.0592, 0.4566], ["C", "2i", 0.2318, 0.5354, 1.015], ["C", "2i", 0.2274, 0.9199, 0.4817], ["C", "2i", 0.2862, 0.6506, 0.0993], ["C", "2i", 0.3004, 0.5172, 0.8977], ["C", "2i", 0.3246, 0.8948, 0.5824], ["C", "2i", 0.3722, 0.1454, 0.6287], ["C", "2i", 0.4085, 0.7462, 0.0653], ["C", "2i", 0.3989, 0.0093, 0.6574], ["C", "2i", 0.4233, 0.6124, 0.8604], ["C", "2i", 0.4766, 0.7273, 0.9475], ["C", "2i", 0.5127, 0.4158, 0.2697], ["O", "2i", 0.4344, 0.3155, 0.3157], ["O", "2i", 0.4573, 0.462, 0.6727], ["Cl", "2i", 0.0132, 0.6086, 0.3505], ["Cl", "2i", 0.3646, 0.1496, 0.0802]], "relaxed_in": "r²SCAN+rVV10", "starting_structure": "a measured one from the Crystallography Open Database"}, "ground_state": {"method": "r²SCAN+rVV10", "program": "our DFT code", "energy_above_hull_meV_per_atom": 235, "magnetic_order": "none"}, "notes_on_the_results": {"notes": ["The basins leave out 3% of the cell, where the density is under 0.001 electrons per bohr³."]}, "run_times": {"this_property": ["Our DFT code, r²SCAN+rVV10 single point with Bader charges (72 atoms, 48 k-points): 56 s on 16 vCPUs (AMD EPYC)."]}}